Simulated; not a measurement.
{"formula": "Cs2LiScCl6", "space_group": "R-3m", "property": "point defect", "of": {"defect": "Cl vacancy", "site": ["Cl", "18h", 0.1588, 0.8412, 0.4583]}, "method": {"name": "DD-RSH-CAM supercell at one k-point, with the atoms held where r²SCAN+rVV10 left them after a search in PBEsol, and corrected for its size", "program": "VASP 6.6.1, with our DFT code for the band gap and the permittivities, and pydefect 0.10.1 for the correction", "known_error": "Seven anion vacancies' levels were 0.2 eV from measured ones on average."}, "notes": ["Charges from +1 to −1 were calculated, in a supercell of 60 atoms whose images lie 12.5 Å apart. There, at one mean-value k-point, away from Γ, VASP relaxed seven defect structures with PBEsol, and then, with r²SCAN+rVV10, the best at each charge that the defect held. A relaxation stops, often at its first step in the second functional, once it is predicted to gain under 4 meV more in the first or 8 meV in the second, and that gain is counted. One that runs out of steps may have up to 50 meV left. The size correction (after Kumagai and Oba) uses a static permittivity of 7.4 to 8.5 by axis. Of two sites it is on the one that is lowest at a charge of +1, by 0.02 eV in PBEsol. Its other charges were started only there, and on another site its levels may differ.", "The remaining notes are on the crystal's structure and ground state.", "The gap of a halide in r²SCAN+rVV10 is typically 25 to 35% too narrow, by our tests."], "caution": "Some of these results are doubtful; see the notes after them.", "values": {"stable_charges": null, "transition_levels": null}, "structure": {"cell": {"a": 7.224, "c": 35.647}, "sites": [["Cs", "6c", 0, 0, 0.1261], ["Cs", "6c", 0, 0, 0.2893], ["Li", "6c", 0, 0, 0.4109], ["Sc", "3a", 0, 0, 0], ["Sc", "3b", 0, 0, 0.5], ["Cl", "18h", 0.1588, 0.8412, 0.4583], ["Cl", "18h", 0.1627, 0.8373, 0.0401]], "relaxed_in": "r²SCAN+rVV10", "starting_structure": "a measured one from the Crystallography Open Database"}, "ground_state": {"method": "r²SCAN+rVV10", "program": "our DFT code", "energy_above_hull_meV_per_atom": 0, "magnetic_order": "none"}, "notes_on_the_results": {"notes": ["VASP then ran DD-RSH-CAM on three of the defect's structures and on the perfect cell, with the atoms held. Those are the states that were stable in r²SCAN or might become so, and the hybrid hasn't tested any other charge. The valence-band top is the perfect cell's highest level, moved by r²SCAN's step from its k-point to the true top, and the gap of 7.8 eV is DD-RSH-CAM's by our DFT code. DD-RSH-CAM's share of exact exchange falls from 100% at short range to 34% at long range, which is the inverse of the crystal's electronic permittivity, and is half way between at 0.4 Å.", "Its levels in DD-RSH-CAM aren't settled, since not every run finished soundly.", "Counting from the valence-band top, the study from r²SCAN+rVV10's energies, in HSE06's gap of 5.4 eV, has (+1/0) at 4.58 eV. That puts (+1/0) 0.84 eV below HSE06's conduction-band bottom.", "These further numbers aren't settled. By DD-RSH-CAM's own states, at +1 and 0, (+1/0) lies 1.74 eV below the conduction-band bottom."]}, "run_times": {"this_property": ["Our DFT code, r²SCAN DFPT permittivity and Born charges with their ground state (20 atoms, 25 k-points, further k-points of its own for the field's response): 18 s on 16 vCPUs (AMD EPYC).", "Our DFT code, RPA@r²SCAN dielectric matrix at one q-point with its ground state (20 atoms, 4 k-points, 2,240 empty bands, 100 eV screening cutoff): 3.0 min on 16 vCPUs (Intel Xeon).", "Our DFT code, DD-RSH-CAM single point (20 atoms, 16 k-points): 65 s on 16 vCPUs (Intel Xeon).", "Our DFT code, r²SCAN single point, 2 runs (20 atoms): 8 s (25 k-points) and 22 s (108 k-points) on 4 vCPUs (AMD EPYC).", "Our DFT code, r²SCAN single point with band energies (20 atoms, 25 k-points, bands at 26 k-points): 11 s on 16 vCPUs (AMD EPYC).", "Our DFT code, r²SCAN single point with band energies (20 atoms, 25 k-points, bands at 3 k-points): 10 s on 4 vCPUs (AMD EPYC).", "Our DFT code, HSE06 single point (20 atoms, 16 k-points): 31 s on 16 vCPUs (AMD EPYC).", "Our DFT code, r²SCAN single point with band energies (20 atoms, 32 k-points, bands at 4 k-points): 24 s on 4 vCPUs (Intel Xeon).", "Our DFT code, r²SCAN DFPT Γ-point phonons, permittivity and Born charges with their ground state (20 atoms, 25 k-points, further k-points of its own for the field's response): 31 s on 16 vCPUs (AMD EPYC).", "pydefect, finite-size charge corrections, 7 runs: 1 to 3 s each on 4 vCPUs (AMD EPYC), summing to 17 s.", "Its runs, timed or not, include those on the perfect crystal, and the semilocal search for the defect's structures."]}}